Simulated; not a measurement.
{"reaction": "RhCl(CO)2 → RhCl(CO) + CO", "what": "Loss of CO from dicarbonylchlororhodium as a neutral molecule, in the gas", "ligands": {"CO": "carbonyl"}, "about": "Each species is calculated as one uncharged molecule in vacuum, in its lowest form found, whatever its form in a real solid, liquid or vapour. Molecules are chosen to fill series, and some have never been made.", "series": ["Loss of CO from Rh(CO)2Z as a neutral molecule, in the gas"], "method": {"program": "The DFT code, in Gaussian basis sets, with all electrons and scalar relativity (X2C).", "structures": "Shapes, conformers and spins were searched with the learned potential OrbMol-v2. The lowest few of each spin were then relaxed in PBE0-D3(BJ), which also gave the harmonic vibrations. That used x2c-TZVPPall on C and H, and the energies' basis on other atoms.", "energies": "Single points on those structures, each with a search for lower electronic states, in x2c-TZVPPall (quadruple zeta from K on) with added diffuse functions, and with no counterpoise correction. Open shells are unrestricted, and so is a singlet where that lowers it. Each species has the spin that is lowest in ωB97M-V, which is the main method. ωB97M(2) is a double hybrid. Its second-order term can fail badly for a partly filled d shell, above all in the first row.", "CCSD(T)": "On restricted Hartree–Fock orbitals, in x2c-TZVPPall, plus MP2's change on going to x2c-QZVPPall with added diffuse functions. Hf to Hg instead have cc-pwCVTZ-PP and cc-pwCVQZ-PP, with core potentials. The valence is correlated, with any shells just under it, and the rest is frozen. It isn't extrapolated to a complete basis.", "thermal_terms": "An ideal gas at 1 bar, of rigid rotors with PBE0-D3(BJ)'s unscaled harmonic vibrations. The entropy of modes under about 100 cm⁻¹ is damped by Grimme's formula. Only one conformer counts, so entropies and free energies of floppy molecules are rough. All the methods share these terms, and the spin–orbit shift.", "charges_and_bond_orders": "Intrinsic charges and spin populations come from the DFT code's own form of intrinsic atomic orbitals, and bond orders are Wiberg–Mayer indices in similar orbitals.", "spin_orbit_coupling": "Its shift is that of self-consistent two-component PBE0, in a triple-zeta basis with spin–orbit core potentials on heavy atoms. A light degenerate radical has its first-order lowering instead, and a free F, Cl or Br atom has its hydride's shift plus that lowering (an atom's from the DFT code's built-in PBE atom)."}, "check_against_measurements": "This reaction counts as unchecked, as the check had too few cases like it. On 25 measured binding enthalpies of neutral ligands (mostly CO on transition metals, and amines and ethers on group 13), ωB97M-V is off by a mean of 13 kJ/mol (12%), and misses the marks that were set beforehand.", "check_of_the_search": "Of 139 random reactions that were searched again, with 2.5 times the effort and other random starts, 0 of 263 species and 2 of 32 saddles came out over 4 kJ/mol lower. The largest fall in a barrier was 41 kJ/mol (13%). The reaction enthalpies moved by a mean of 0.1 kJ/mol (0.04%). That leaves out 1 whose repeat hadn't ended.", "doubts": ["Some of these results are doubtful; see the notes after them."], "products_less_reactants": {"enthalpy_at_298_K_kJ_per_mol": {"ωB97M-V": 166.5, "PBE0-D3(BJ)": 196.3, "r²SCAN-D4": 223.0, "ωB97M(2)": 206.8, "CCSD(T)": 195.4}, "agreement": "The 5 values agree on its sign. They span 57 kJ/mol, or 34% of ωB97M-V's.", "its_parts_kJ_per_mol": {"ωB97M-V electronic energy": 175.5, "spin–orbit shift": -2.7, "PBE0-D3(BJ) zero-point energy": -10.7, "heating to 298 K": 4.4}, "PBE0-D3(BJ)_entropy_at_298_K_J_per_mol_K": 142, "ωB97M-V_Gibbs_energy_at_1_bar_kJ_per_mol": {"298 K": 124, "500 K": 95, "700 K": 67}, "D3(BJ)_dispersion's_part_of_PBE0's_value_kJ_per_mol": 6.0}, "the_broken_bond_in_PBE0-D3(BJ)": {"ligand": "CO", "distances_Å": {"Rh–C": 1.854}, "bond_order": 0.97, "relaxed_force_constant_N_per_m": 308, "ligand's_intrinsic_charge_e": -0.02, "ligand's_Bader_charge_e": -0.08, "electronic_energy_to_part_the_unrelaxed_fragments_kJ_per_mol": 254, "their_relaxation_afterwards_kJ_per_mol": {"the rest": -48, "the ligand": -1}}, "ceilings_on_the_rate": {"method": "A rough ceiling, as no path was searched: the equilibrium constant, times the rate at which the two products would rejoin if every collision of hard spheres 5 Å across did so, and at most kT/h. A barrier to rejoining, a change of spin or the need to line up makes the real rate lower, perhaps by powers of ten. It's the forward rate alone, in the high-pressure limit, so a small molecule at a reactor's pressure can be far slower, and a surface far faster. The rates aren't checked against measurements, and an error of 10 kJ/mol changes one 8-fold at 300 °C. The methods share their entropies, whose error can be tenfold too, and isn't in the spread.", "200 °C": {"log10_of_the_rate_per_s": {"ωB97M-V": -1.1, "PBE0-D3(BJ)": -4.3, "r²SCAN-D4": -7.3, "ωB97M(2)": -5.5, "CCSD(T)": -4.2}, "spread_across_methods_in_powers_of_ten": 6.2, "in_ωB97M-V": {"set_by": "the products' parting", "ΔH_kJ_per_mol": 167, "log10_of_the_prefactor_of_exp(−ΔH/RT)_per_s": 17.4}}, "300 °C": {"log10_of_the_rate_per_s": {"ωB97M-V": 2.1, "PBE0-D3(BJ)": -0.6, "r²SCAN-D4": -3.0, "ωB97M(2)": -1.6, "CCSD(T)": -0.5}, "spread_across_methods_in_powers_of_ten": 5.1, "in_ωB97M-V": {"set_by": "the products' parting", "ΔH_kJ_per_mol": 167, "log10_of_the_prefactor_of_exp(−ΔH/RT)_per_s": 17.3}}, "400 °C": {"log10_of_the_rate_per_s": {"ωB97M-V": 4.4, "PBE0-D3(BJ)": 2.0, "r²SCAN-D4": 0.0, "ωB97M(2)": 1.2, "CCSD(T)": 2.1}, "spread_across_methods_in_powers_of_ten": 4.4, "in_ωB97M-V": {"set_by": "the products' parting", "ΔH_kJ_per_mol": 167, "log10_of_the_prefactor_of_exp(−ΔH/RT)_per_s": 17.3}}}, "species": [{"species": "RhCl(CO)2", "name": "dicarbonylchlororhodium", "formula": "C2ClO2Rh", "spin": "singlet", "spins_tried": ["singlet", "triplet"], "starts_relaxed": {"by the learned potential": 22, "by DFT, until clearly higher": 11}, "in_PBE0-D3(BJ)": {"bonds_to_the_centre": [{"ligand": "Cl", "count": 1, "distances_Å": {"Rh–Cl": 2.231}, "bond_order": 0.55, "relaxed_force_constant_N_per_m": 233, "ligand's_intrinsic_charge_e": -0.52}, {"ligand": "CO", "count": 1, "distances_Å": {"Rh–C": 1.854}, "bond_order": 0.97, "relaxed_force_constant_N_per_m": 308, "ligand's_intrinsic_charge_e": -0.02}, {"ligand": "CO", "count": 1, "distances_Å": {"Rh–C": 1.792}, "bond_order": 1.2, "relaxed_force_constant_N_per_m": 396, "ligand's_intrinsic_charge_e": 0.09}], "angles_degrees": {"C–Rh–C": [87], "C–Rh–Cl": [104, 168]}, "centre's_charge_e": {"intrinsic": 0.44, "Bader": 0.59}, "dipole_moment_D": 2.63, "highest_filled_level_eV": -7.83, "orbital_gap_eV": 4.46, "zero_point_energy_kJ_per_mol": 47.6, "entropy_at_298_K_J_per_mol_K": 357, "strongest_harmonic_infrared_bands_[cm⁻¹,km/mol]": [[378, 49], [495, 18], [645, 21], [2124, 883], [2191, 540]], "atoms_Å": "Rh 0.000 0.000 0.000; Cl 0.558 -1.917 -0.994; C -0.297 1.754 0.522; O -0.474 2.832 0.833; C -0.834 -0.502 1.504; O -1.361 -0.835 2.454"}}, {"species": "RhCl(CO)", "name": "carbonylchlororhodium", "formula": "CClORh", "spin": "triplet", "⟨S²⟩_in_ωB97M-V": 2.006, "spins_tried": ["singlet", "triplet"], "electronic_energies_of_other_low_spins_over_this_one_kJ_per_mol": {"broken-symmetry singlet (a mixture of spins, with ⟨S²⟩ = 0.72 in ωB97M-V)": {"ωB97M-V": 12.2, "PBE0-D3(BJ)": 16.0, "r²SCAN-D4": 20.4, "ωB97M(2)": 14.8}}, "starts_relaxed": {"by the learned potential": 66, "by DFT, until clearly higher": 10}, "in_PBE0-D3(BJ)": {"bonds_to_the_centre": [{"ligand": "Cl", "count": 1, "distances_Å": {"Rh–Cl": 2.265}, "bond_order": 0.52, "relaxed_force_constant_N_per_m": 218, "ligand's_intrinsic_charge_e": -0.62}, {"ligand": "CO", "count": 1, "distances_Å": {"Rh–C": 1.894}, "bond_order": 0.93, "relaxed_force_constant_N_per_m": 278, "ligand's_intrinsic_charge_e": -0.07}], "angles_degrees": {"C–Rh–Cl": [180]}, "centre's_charge_e": {"intrinsic": 0.69, "Bader": 0.72}, "centre's_intrinsic_spin_population": 2.0, "dipole_moment_D": 3.46, "highest_filled_level_eV": -7.67, "orbital_gap_eV": 3.37, "zero_point_energy_kJ_per_mol": 23.5, "entropy_at_298_K_J_per_mol_K": 302, "strongest_harmonic_infrared_bands_[cm⁻¹,km/mol]": [[359, 57], [2161, 813]], "atoms_Å": "Rh 0.000 0.000 0.000; Cl 1.445 -1.377 1.072; C -1.208 1.151 -0.896; O -1.932 1.841 -1.433"}}, {"species": "CO", "name": "carbon monoxide", "formula": "CO", "smiles": "[C-]#[O+]", "spin": "singlet"}], "notes_on_the_results": {"doubts": ["ωB97M-V's reaction energy is 29 kJ/mol below CCSD(T)'s 204 (both electronic), so the main value is unsure.", "RhCl(CO) has a degenerate ground state, whose spin–orbit lowering (about 14 kJ/mol to first order) is treated only roughly, and may be missed in part or wholly. Every method shares that error."]}, "run_times": ["search over shapes, conformers and spins, with the learned potential OrbMol-v2, 3 runs (2 to 6 atoms): 11 to 51 s each on 4 vCPUs (AMD EPYC, Intel Xeon).", "PBE0-D3(BJ) relaxations and vibrations, in the DFT code, 3 runs (2 to 6 atoms): 6 to 1,749 s each on 4 vCPUs (AMD EPYC).", "single points in four functionals, with PBE0's charges and bond orders, in the DFT code, 4 runs (2 to 6 atoms): 9 to 217 s each on 4 vCPUs (AMD EPYC).", "PBE0 single points without and with spin–orbit coupling, in the DFT code, 3 runs (2 to 6 atoms): 3 to 48 s each on 4 vCPUs (AMD EPYC).", "CCSD(T) in a triple-zeta basis, and MP2 in a quadruple-zeta one, in the DFT code, 2 runs (4 to 6 atoms): 55 to 111 s each on 8 vCPUs (AMD EPYC).", "CCSD(T) in a triple-zeta basis, and MP2 in a quadruple-zeta one, in the DFT code (2 atoms): 3 s on 4 vCPUs (AMD EPYC).", "PBE0-D3(BJ) single points of the two unrelaxed fragments, in the DFT code (4 atoms): 14 s on 4 vCPUs (AMD EPYC)."]}